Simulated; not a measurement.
{"formula": "C15H10F2O", "space_group": "P-1", "property": "relaxed structure and formation energy", "method": {"name": "r²SCAN+rVV10", "program": "dft", "known_error": "On molecular and organic crystals with hydrogen in our tests, none with a Hubbard U, it put 14 formation energies 0.1 eV per atom below their measured enthalpies, and made volumes 5% too small, on average. Its competing phases and elements may have used any of our builds. Put on one zero, their energies agreed within 0.13 meV per atom in nine of ten, but about one magnetic run in fifty ended in another state."}, "notes": ["The hull is built from a list of measured and predicted phases of these elements, in the same method. Most of those were relaxed by a learned potential and then loosely by DFT, which in a few left the potential's cell as it was.", "The formation energy leaves out zero-point energy, which matters with so much hydrogen.", "The cohesive energy is relative to free atoms, and not to free molecules.", "An organic compound can lie far above the hull and still keep, since its bonds change only over high barriers.", "The groups are judged by their atoms' distances, and leave out bonds to metals.", "A label such as C1 counts that element's sites, in the structure's order.", "The formation energy is relative to graphite, H₂ molecules, O₂ molecules and F₂ molecules.", "Our list of phases has no other structure of this formula, so none was compared.", "In a crystal of molecules, the gap in r²SCAN+rVV10 was typically 35 to 45% narrower than by G₀W₀ in our tests."], "values": {"formation_energy_eV_per_atom": -0.187, "energy_above_hull_meV_per_atom": 247, "cohesive_energy_eV_per_atom": 5.32, "band_gap_eV": 2.13, "gap_is_direct": false, "least_direct_gap_eV": 2.17, "density_g_per_cm3": 1.5, "volume_Å3_per_atom": 9.64, "magnetic_order": "none", "covalent_groups_of_non_metals_per_formula_unit": {"C15H10F2O": 1}, "dimensions_of_bonding": 0, "is_polar": false, "nearest_neighbours_Å": {"C–H": 1.08, "C–O": 1.23, "C–C": 1.34, "C–F": 1.35}, "neighbours": {"C1, C3, C4, C5, C6, C8, C9, C12, C14 and C15": "1 H at 1.08 to 1.09 Å and 2 C at 1.34 to 1.47 Å (C–C–C 116 to 126°)", "C2 and C10": "3 C at 1.40 to 1.49 Å", "C7 and C13": "1 F at 1.35 Å and 2 C at 1.38 to 1.39 Å", "C11": "1 O at 1.23 Å and 2 C at 1.47 and 1.49 Å", "H1, H2, H3, H4, H5, H6, H7, H8, H9 and H10": "1 C at 1.08 to 1.09 Å", "O": "1 C at 1.23 Å", "F1 and F2": "1 C at 1.35 Å"}, "lowest_mixture_of_other_formulas": [{"formula": "C", "share_of_atoms": 0.482}, {"formula": "CH4", "space_group": "I-43m", "share_of_atoms": 0.268, "formation_energy_eV_per_atom": -0.258, "structure_is_from": "the Materials Project"}, {"formula": "(H3O)(HF)F", "space_group": "P2_1/c", "share_of_atoms": 0.25, "formation_energy_eV_per_atom": -1.46, "structure_is_from": "the Materials Project"}], "energy_above_that_mixture_meV_per_atom": 247}, "structure": {"cell": {"a": 5.989, "b": 7.012, "c": 13.17, "alpha": 95.93, "beta": 93.88, "gamma": 99.87}, "sites": [["C", "2i", 0.0132, 0.3168, 0.3014], ["C", "2i", 0.0401, 0.7341, 0.6017], ["C", "2i", 0.0532, 0.1871, 0.8981], ["C", "2i", 0.0736, 0.2135, 0.7959], ["C", "2i", 0.1232, 0.2575, 0.5765], ["C", "2i", 0.1407, 0.3065, 0.4809], ["C", "2i", 0.1551, 0.7231, 0.7786], ["C", "2i", 0.2452, 0.2218, 0.9673], ["C", "2i", 0.2629, 0.8223, 0.588], ["C", "2i", 0.2872, 0.2757, 0.7618], ["C", "2i", 0.3205, 0.307, 0.6531], ["C", "2i", 0.3758, 0.8113, 0.7683], ["C", "2i", 0.4218, 0.8593, 0.6714], ["C", "2i", 0.459, 0.2838, 0.9343], ["C", "2i", 0.4793, 0.3113, 0.8324], ["H", "2i", 0.0362, 0.8178, 0.4015], ["H", "2i", 0.0784, 0.8129, 0.2564], ["H", "2i", 0.1133, 0.8587, 0.0757], ["H", "2i", 0.1835, 0.3891, 0.2906], ["H", "2i", 0.2265, 0.2047, 0.0473], ["H", "2i", 0.3033, 0.3849, 0.4628], ["H", "2i", 0.3135, 0.8604, 0.5143], ["H", "2i", 0.3558, 0.6392, 0.1943], ["H", "2i", 0.3915, 0.6857, 0.0115], ["H", "2i", 0.5042, 0.8448, 0.8324], ["O", "2i", 0.4883, 0.6277, 0.3707], ["F", "2i", 0.1025, 0.6746, 0.8717], ["F", "2i", 0.3661, 0.0496, 0.3408]], "relaxed_in": "r²SCAN+rVV10", "before_relaxation": {"source": "a measured one from the Crystallography Open Database", "space_group": "P-1", "cell": {"a": 6.036, "b": 7.5, "c": 13.637, "alpha": 92.8, "beta": 96.1, "gamma": 99.82}, "sites": [["C", "2i", 0.0074, 0.3125, 0.3071], ["C", "2i", 0.0432, 0.7352, 0.5982], ["C", "2i", 0.068, 0.189, 0.8924], ["C", "2i", 0.0845, 0.2177, 0.7937], ["C", "2i", 0.1251, 0.2694, 0.5781], ["C", "2i", 0.135, 0.309, 0.4853], ["C", "2i", 0.1573, 0.7329, 0.7711], ["C", "2i", 0.2562, 0.225, 0.9591], ["C", "2i", 0.2603, 0.8235, 0.5867], ["C", "2i", 0.2903, 0.2839, 0.7617], ["C", "2i", 0.3182, 0.3177, 0.6554], ["C", "2i", 0.3713, 0.8227, 0.7624], ["C", "2i", 0.4156, 0.865, 0.6689], ["C", "2i", 0.4635, 0.2896, 0.9293], ["C", "2i", 0.4796, 0.3201, 0.8306], ["H", "2i", 0.0108, 0.792, 0.4045], ["H", "2i", 0.045, 0.808, 0.2517], ["H", "2i", 0.0719, 0.8549, 0.087], ["H", "2i", 0.16, 0.372, 0.2958], ["H", "2i", 0.2446, 0.2057, 0.0254], ["H", "2i", 0.2725, 0.3731, 0.4711], ["H", "2i", 0.2989, 0.8536, 0.5246], ["H", "2i", 0.3803, 0.6345, 0.1893], ["H", "2i", 0.4076, 0.6871, 0.0249], ["H", "2i", 0.4804, 0.8533, 0.8168], ["O", "2i", 0.4961, 0.6154, 0.3673], ["F", "2i", 0.1053, 0.6885, 0.8637], ["F", "2i", 0.3741, 0.0443, 0.3434]]}}, "measured": ["Measured at an unlisted temperature: a = 6.036 Å, b = 7.500 Å, c = 13.637 Å, α = 92.80°, β = 96.10° and γ = 99.82° (Farias et al., Acta Crystallographica E, 2007; COD 2213109). The relaxed volume is 10.5% smaller. In the measured cell, the relaxed fractional coordinates put every atom but H within 0.16 Å of its measured place, and every H within 0.33 Å. A measured place of H is often rough, above all where it was found with X-rays, which hardly see H and put it too near the atom that it is bonded to."], "notes_on_the_results": {"notes": ["DFT reaches this structure both by itself and after a learned potential has taken the relaxation's first steps. No distortion of lower symmetry was looked for, except any that an order of spins or orbitals brings, so the crystal may be unstable against one.", "Its volume ends 11% smaller and its cell's b ends 7% shorter than in the measured structure from which it began. The calculation leaves out thermal and zero-point expansion.", "The strongest bonds, judged by their lengths, form separate C₁₅H₁₀OF₂ groups, and the shortest contact between those is H–H at 2.28 Å. Between atoms other than H it is C–F at 2.99 Å.", "No moments survive from a start with parallel spins.", "The band gap is indirect, from the zone-boundary point k = (0.5, 0, −0.5) to the zone-boundary point k = (0, 0, 0.5). The least direct gap lies at the zone-boundary point k = (0, 0, 0.5). Here k is in the reciprocal axes of the conventional cell."]}, "run_times": {"relaxation_and_ground_state": ["The learned potential PET-MAD, first guess at the structure, which DFT may not use (56 atoms): 39 s on 4 vCPUs (AMD EPYC).", "r²SCAN+rVV10 single point, 2 runs (56 atoms, 18 k-points, spin-polarised): 15 to 16 s each on 16 vCPUs.", "r²SCAN+rVV10 relaxation, 5 runs (56 atoms): from 11 s (24 k-points, 2 steps) to 32 s (18 k-points, 16 steps) on 16 vCPUs, summing to 1.7 min.", "r²SCAN+rVV10 single point with band energies, 2 runs (56 atoms, 24 k-points): 20 s (bands at 81 k-points) and 32 s (bands at 37 k-points) on 16 vCPUs.", "Together these used 51 vCPU-minutes."]}}